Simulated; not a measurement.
{"formula": "YInSe3", "space_group": "P3m1", "property": "electronic permittivity and Born charges", "method": {"name": "HSE06 perturbation theory, with the ions held, on the structure from r²SCAN+rVV10", "program": "dft", "known_error": "In our tests of HSE06 on 19 crystals without moments, the electronic permittivity was typically 2% from the measured one, and at worst 35% too low."}, "notes": ["The indices and the reflectance, at normal incidence, hold well below the gap and above the vibrations, and the polarisability is by Clausius and Mossotti's relation. A single permittivity is a mean over directions, and the single index and the reflectance follow from the mean electronic permittivity. The principal indices are listed lowest first, and the birefringence is their spread.", "Tensors have x along a and y in the plane of a and b, and a Born tensor is that of the atom at its site's listed position, with a row for each direction of the field. An element's sites are numbered in the structure's order.", "The structure's stability wasn't tested in HSE06."], "caution": "Some of these results are doubtful; see the notes after them.", "structure": {"cell": {"a": 4.145, "c": 9.659}, "sites": [["Y", "1a", 0, 0, 0], ["In", "1b", "1/3", "2/3", 0.4369], ["Se", "1a", 0, 0, 0.5527], ["Se", "1b", "1/3", "2/3", 0.1744], ["Se", "1c", "2/3", "1/3", 0.8544]], "relaxed_in": "r²SCAN+rVV10", "starting_structure": "a calculated one from the Alexandria database"}, "values": {"electronic_permittivity": 6.53, "refractive_index": 2.55, "principal_refractive_indices": [2.538, 2.563, 2.563], "birefringence": 0.025, "reflectance_below_the_gap": 0.191, "electronic_polarisability_Å3_per_formula_unit": 22.2, "electronic_permittivity_tensor": [[6.57, 0, 0], [0, 6.57, 0], [0, 0, 6.44]], "born_charges_e": [{"site": "Y", "mean": 3.46, "tensor": [[3.99, 0, 0], [0, 3.99, 0], [0, 0, 2.4]]}, {"site": "In", "mean": 2.8, "tensor": [[2.93, 0, 0], [0, 2.93, 0], [0, 0, 2.55]]}, {"site": "Se1", "mean": -1.72, "tensor": [[-2.36, 0, 0], [0, -2.36, 0], [0, 0, -0.43]]}, {"site": "Se2", "mean": -2.03, "tensor": [[-1.83, 0, 0], [0, -1.83, 0], [0, 0, -2.45]]}, {"site": "Se3", "mean": -2.51, "tensor": [[-2.73, 0, 0], [0, -2.73, 0], [0, 0, -2.06]]}]}, "ground_state": {"method": "r²SCAN+rVV10", "program": "dft", "energy_above_hull_meV_per_atom": 29, "magnetic_order": "none"}, "notes_on_the_results": {"notes": ["Those differ slightly, which adds to the error of any difference between the runs, and can by itself fail a check.", "The field's k-mesh was a little too coarse. So HSE06's response is corrected by two thirds of the change that r²SCAN shows from that mesh to a converged one, since HSE06's electronic permittivity changed by about that share in our tests. Uncorrected, the mean electronic permittivity is 6.43.", "Where the gap without exact exchange is narrow or closed, as it is here, HSE06's electronic permittivity can be far off.", "The remaining notes are on the crystal's structure and ground state.", "At its size, the gap in r²SCAN+rVV10 is typically 20 to 40% too narrow, by our tests, and can be under half the real one."]}, "run_times": {"this_property": ["HSE06 single point (5 atoms, 81 k-points): 29 s on 16 vCPUs (Intel Xeon).", "HSE06 DFPT permittivity and Born charges with their ground state (5 atoms, 81 k-points): 2.8 min on 16 vCPUs (AMD EPYC).", "r²SCAN DFPT permittivity and Born charges with their ground state (5 atoms, 81 k-points): 2.2 min on 4 vCPUs (Intel Xeon).", "r²SCAN DFPT permittivity and Born charges with their ground state (5 atoms, 243 k-points, 576-point k-mesh for the density and further k-points of its own for the field's response): 42 s on 16 vCPUs (AMD EPYC).", "Together these used 73 vCPU-minutes."]}}